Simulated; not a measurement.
{"formula": "AuTiF6", "space_group": "P-1", "property": "Mössbauer parameters", "of": {"nucleus": "197Au"}, "method": {"name": "r²SCAN+rVV10", "program": "dft", "known_error": "Those of linear gold(I) were 11 to 38% too small, and those of square-planar gold(III) up to 1.9 mm/s off, most of all where the measured one is near zero. These runs use the DFT code's usual PAW data, as the ground state did."}, "notes": ["Those differ slightly, which adds to the error of any difference between the runs, and can by itself fail a check.", "The hyperfine field rests on the calculated magnetic order, leaves out its orbital and dipolar parts, which can be as large, and isn't given as a value. It has hardly been tested at this nucleus, and may be several times off.", "Spin–orbit coupling is left out, which can move the gradients at and beside Au. In our tests it moved some heavy elements' by next to nothing, and Bi's in Bi₂Se₃ by over half.", "The gradients are those of the magnetic state, whose order, uneven filling of the orbitals or slight distortion can give a site a gradient or an asymmetry that the structure's symmetry forbids.", "The line was fitted to shifts from −1.47 to +2.45 mm/s, so one outside that range may be further off.", "The remaining notes are on the crystal's structure and ground state.", "With spin–orbit coupling a gap in r²SCAN+U+rVV10 is usually too narrow, so it needn't be nearer the real one than the gap without.", "r²SCAN+U+rVV10 can choose the wrong magnetic order, or give one to a crystal that really has none."], "caution": "The crystal's structure or ground state is in some doubt; see the notes after the results.", "structure": {"cell": {"a": 4.999, "b": 5.008, "c": 5.47, "alpha": 66.73, "beta": 87.76, "gamma": 61.4}, "sites": [["Au", "1a", 0, 0, 0], ["Ti", "1f", 0.5, 0, 0.5], ["F", "2i", 0.1393, 0.1459, 0.2626], ["F", "2i", 0.2425, 0.1888, 0.7228], ["F", "2i", 0.4847, 0.3965, 0.2959]], "relaxed_in": "r²SCAN+U+rVV10 (U = 1.4 eV on Ti)", "starting_structure": "a calculated one from the Alexandria database"}, "values": {"sites": {"Au": {"isomer_shift_mm_per_s": null, "quadrupole_splitting_mm_per_s": -2.84, "Vzz_1e21_V_per_m2": -26.7, "asymmetry": 0.1, "Vzz_axis": "at 87° to its shortest bond (to F)", "contact_hyperfine_field_T": null}}}, "ground_state": {"method": "r²SCAN+U+rVV10", "program": "dft", "energy_above_hull_meV_per_atom": 49, "magnetic_order": "antiferromagnetic"}, "notes_on_the_results": {"notes": ["The parameters are for atoms at rest. Velocities are for the γ ray of 77.3 keV. They are calculated without the U, on the structure and in the magnetic order that r²SCAN+U+rVV10 gave. The splitting has the sign of eQVzz, for the ground level's tabulated quadrupole moment Q of +547 mb (Stone, IAEA, INDC(NDS)-0833, 2021).", "At Au the isomer shift comes out as −6.23 mm/s.", "At Au the calculation gives a contact hyperfine field of size 161.4 T.", "By Löwdin's projections in the DFT code, Au's d orbitals hold 9.20 electrons, and dxy + dx²−y² − (dxz + dyz)/2 − dz² is −0.64, with z along the axis of Vzz. These counts move charge from anions to cations, so they compare only between sites with like neighbours, and to about 0.03 electron. A positive imbalance makes Vzz more positive, but uneven p orbitals, which aren't counted, often outweigh it.", "The isomer shift is against a source in Pt, from the density at the nucleus by a straight line that is fitted to the measured shifts of 12 sites. It misses those by nearly a fifth of their range, so the shift isn't given as a value.", "The remaining notes are on the crystal's structure and ground state.", "The crystal has moments on Au, which has no U, and in our tests on such compounds the gap in r²SCAN+U+rVV10 was typically a third of HSE06's."]}, "run_times": {"this_property": ["r²SCAN+rVV10 single point with electric field gradients (16 atoms, 192 k-points, spin-polarised): 46 s on 16 vCPUs (Intel Xeon).", "r²SCAN+rVV10 single point, 2 runs (16 atoms, spin-polarised): 10 s (48 k-points) and 25 s (192 k-points) on 16 vCPUs (AMD EPYC).", "r²SCAN+rVV10 single point (16 atoms, 192 k-points, spin-polarised): 42 s on 16 vCPUs (AMD EPYC).", "Together these used 33 vCPU-minutes."]}}